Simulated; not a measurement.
{"subject": "A step of wet etching: the Ti–O bond of Ti(OH)₃–OTi(OH)₃, attacked in water by H₃PO₄, with 1 further water molecule", "context": "The cluster is a free molecule that stands for one site of TiO₂, with no lattice to hold it. A metal starts with at most four neighbours here, fewer than it has in many solids, and so may react far more easily than its film. Its levels include its uptake of water, which is taken to be fast, so they aren't like for like with a nonmetal's. It can take up only the case's own few waters, which it shares with any second metal, so it may still have too few. The etchant is met in hot phosphoric acid. Clusters and etchants are crossed systematically, so this needn't be a workable etch, and one step's rate isn't a film's etch rate.", "cluster_smiles": "[OH][Ti]([OH])([OH])[O:2][Ti:1]([OH])([OH])[OH]", "etchant_smiles": "[OH:3]P(O)(O)=O", "numbered_atoms": "1 is the centre, 2 leaves it, and 3 or an atom like it attacks. Protons on N, O, S and halogens are free to move, so the names are of the starting forms.", "total_charge": 0, "method": {"search": "A learned potential (OrbMol-v2), with a correction for the solvent that we fitted to DFT, searched at random for the complexes, intermediates and saddles, with protons passing directly or by way of the other molecules. It kept only paths on which the named etchant breaks the named bond, though a water may bind the centre too, and which leave the cluster's other bonds whole. So an attack by another of the molecules, on another bond or on a capping group may be faster. It also left out structures with a further bridge to a metal, which can be much lower. Most of that search ran on a quicker network that we taught to copy the potential, which then refined the lowest. A second search tried more of the waters on each metal, and other ways of sharing them and their protons, at the minima and saddles of the likelier paths, and a third did so again at those that then seemed to decide the barrier. DFT converged those that seemed clearly lower, and ωB97M-V chose among them. B3LYP-D4 binds each of a metal's ligands about 10 kJ/mol more weakly than ωB97M-V. That, and its liking for H₃O⁺, were then allowed for in choosing those forms, the paths and the side wells. All structures are closed shells, so no path by way of radicals, or of the solid's own electrons and holes, was searched.", "structures_and_vibrations": "B3LYP-D4 in PySCF, in a C-PCM continuum of water with SMD's radii (but at least 2 Å for metals), then converged the lowest candidates, followed each saddle downhill to both its ends by relaxations in short steps, and gave the vibrations, by differences of its forces. Its basis is def2-SVP on H to F, and def2-TZVP on heavier atoms without the main groups' f functions, with diffuse functions on N, chalcogens and halogens. Every structure, vibration and energy here is from DFT or beyond. ", "energies": "Final energies are single points by PySCF, in the def2-TZVPD basis with density fitting, in SMD's continuum of water at 25 °C, with SMD18's radii for Br and I and at least 2 Å for each metal. Elements past Kr have def2's scalar-relativistic core potentials, and there is no other relativity, no spin–orbit coupling and no counterpoise correction. The second continuum is C-PCM, with 1.2 times the van der Waals radii (1.32 Å for H, and at least 2.4 Å for metals) and no surface tensions. The values in a vacuum are on the same structures. There most ions with two or more negative charges don't bind their last electrons, which only the basis holds in. CCSD(T) is a composite estimate of its basis limit in a vacuum, with ωB97M-V's solvation energy added: Hartree–Fock in quadruple zeta, MP2's correlation extrapolated from triple and quadruple zeta (both by PySCF), and Psi4's DLPNO-CCSD(T) less its local MP2 in triple zeta, with its normal cut-offs, but for a tight one on pairs and looser ones on triples. The bases are jun-cc-pV(n+d)Z for H, B to F and Al to Cl, cc-pwCVnZ for the d block, and aug-cc-pwCVnZ less its highest diffuse shell for the heavier p block, with core potentials from Cu on. The d block's outer cores and the heavier p block's d shells are correlated, and other cores are frozen. On 14 small reactions of ours, the local approximation was 0.014 eV (0.6% of their mean size) from canonical CCSD(T) on average, and at most 0.04 eV (3%), and bound every complex a little too weakly.", "charges_and_bond_orders": "Charges, Wiberg's bond orders (both in intrinsic atomic orbitals) and frontier levels are ωB97M-V's in SMD. Atoms are numbered by their lines in that point's own structure, and angles are in degrees.", "free_energies": "A free energy adds to each method's energy the zero-point and thermal terms of a rigid rotor and harmonic oscillator, with Grimme's free-rotor entropy for soft modes, at 1 mol/L. Each state is the lowest arrangement that was found for it, with no symmetry number or entropy of conformers, so values are for one bond. Changes of conformer and of hydrogen bonds, the moves of protons away from an intermediate's centre or within the reactants' and products' complexes, and a metal's uptake of water are all taken to be fast.", "barriers_and_rates": "The barrier is the largest rise in free energy along the path, from the separate reactants, their complex, or any intermediate that is reached before that rise's top. B3LYP-D4, with estimated thermal terms, judges which minima off the path are so reached. But where such a minimum seemed deep enough to raise the barrier, and its way in lay within about 30 kJ/mol of that top, ωB97M-V at 25 °C settles it for all methods. Every method's barrier is along the path that is lowest by ωB97M-V, which needn't be its own lowest. Rates are Eyring's, with no tunnelling or recrossing. The continuum is that of pure water at 25 °C at every temperature, which is a rough stand-in for a hot or concentrated bath, and its own entropy is counted in the energy. Bringing molecules together costs a gas's entropy here, so a barrier from the separate reactants probably grows too fast with temperature, by roughly 15 kJ/mol in 100 K, and these rates give no reliable activation energy."}, "known_errors": "These calculations missed their check against measurements, in every method. On 31 measured rates of molecules in water, ωB97M-V's barriers are 13 kJ/mol (17%) off on average, which is over a hundredfold in rate. It orders 49 of 53 clearly different pairs of molecules' rates rightly, but its differences are about as far off as the measured ones are large. Against 19 etch rates of Si, Ge and their compounds, each taken as one site's barrier, it's 27 kJ/mol (30%) off, and orders only 16 of 21 clear pairs rightly, so it doesn't predict selectivities. Its 22 activation energies are 30 kJ/mol (51%) too low on average. No molecule tested an oxidation, fluoride's attack on Si, or any bond of Si or Ge but Si–O, and nothing tested HfO₂, ZrO₂, a low-k film or any III–V compound but AlN. For metals, ωB97M-V's barriers are 15 kJ/mol (29%) too low on average for eight exchanges on dissolved Al and Ga. Against nine etch rates of metals' oxides they are 44 (54%) too low, and order only 8 of 14 clear pairs rightly. In our own tests, three new searches in place of the one, with an earlier and less thorough way of following them up, moved 102 barriers by 4 kJ/mol (6%) on average, 13 of them by over 10, and by at most 26. Converging and vibrating the structures again in a triple-zeta basis on every atom moved 21 smaller cases' barriers by 1.2 kJ/mol (1.4%) on average, and by at most 4. The forces leave out the grid's response. Adding it, on a finer grid, moved 34 structures' free energies by 0.3 kJ/mol on average (0.4% of a typical barrier), and by at most 3.", "separate_reactants": {"about": "The zero of every level is the cluster alone at 1 mol/L, and the etchant together with its waters at 1 mol/L, each in the continuum. Its metal has taken up no more water there, so the other levels include any that it then binds.", "cluster": {"centre": "Ti6", "centre's_charge": 1.53, "centre's_neighbours": [{"atoms": "Ti6–O5", "group": "O(Ti), which leaves", "length_ang": 1.803, "bond_order": 0.99, "charge": -0.75, "hydrogen_bonds_accepted": 0}, {"atoms": "Ti6–O7", "group": "OH", "length_ang": 1.813, "bond_order": 0.99, "charge": -0.79, "hydrogen_bonds_accepted": 0, "angle_from_the_leaving_atom": 113}, {"atoms": "Ti6–O8", "group": "OH", "length_ang": 1.843, "bond_order": 0.87, "charge": -0.8, "hydrogen_bonds_accepted": 1, "angle_from_the_leaving_atom": 102}, {"atoms": "Ti6–O9", "group": "OH", "length_ang": 1.822, "bond_order": 0.96, "charge": -0.8, "hydrogen_bonds_accepted": 0, "angle_from_the_leaving_atom": 112}], "highest_filled_eV": -11.124, "lowest_empty_eV": 0.459}, "etchant_with_its_waters": {"molecules": "H₃PO₄ + H₂O", "highest_filled_eV": -11.222}}, "mechanism": "binding first: the metal takes a new group, beside its waters or in place of one, and the bond breaks afterwards", "lowest_path_found": [{"point": "the reactants' complex", "molecules": "Ti₂H₉O₈⁺ + H₂PO₄⁻", "free_energy_at_25_C_kJ_per_mol": {"ωB97M-V": -6.8, "PBE0-D3(BJ)": -13.5, "r²SCAN-D4": -18.1, "LC-ωPBE-D3(BJ)": -9.8, "ωB97M-V in C-PCM": -2.4}, "energy_without_thermal_terms_by_ωB97M-V_kJ_per_mol": -84.3, "centre": "Ti6", "centre's_charge": 1.54, "centre's_neighbours": [{"atoms": "Ti6–O5", "group": "O(Ti), which leaves", "length_ang": 1.842, "bond_order": 0.83, "charge": -0.72, "hydrogen_bonds_accepted": 0}, {"atoms": "Ti6–O7", "group": "OH", "length_ang": 1.848, "bond_order": 0.85, "charge": -0.78, "hydrogen_bonds_accepted": 1, "angle_from_the_leaving_atom": 107}, {"atoms": "Ti6–O8", "group": "OH", "length_ang": 1.811, "bond_order": 1.01, "charge": -0.77, "hydrogen_bonds_accepted": 0, "angle_from_the_leaving_atom": 110}, {"atoms": "Ti6–O9", "group": "OH", "length_ang": 1.785, "bond_order": 1.1, "charge": -0.77, "hydrogen_bonds_accepted": 0, "angle_from_the_leaving_atom": 109}]}, {"point": "saddle 1", "what": "Between the two ends of its descents, Ti6–O14 forms.", "unstable_mode_per_cm": "85i", "that_mode_mostly_changes": ["Ti6–O14"], "free_energy_at_25_C_kJ_per_mol": {"ωB97M-V": -3.9, "PBE0-D3(BJ)": -7.0, "r²SCAN-D4": -14.2, "LC-ωPBE-D3(BJ)": -5.8, "ωB97M-V in C-PCM": -7.8}, "energy_without_thermal_terms_by_ωB97M-V_kJ_per_mol": -80.1, "centre": "Ti6", "centre's_charge": 1.53, "centre's_neighbours": [{"atoms": "Ti6–O5", "group": "O(Ti), which leaves", "length_ang": 1.825, "bond_order": 0.87, "charge": -0.72, "hydrogen_bonds_accepted": 0}, {"atoms": "Ti6–O7", "group": "OH", "length_ang": 1.8, "bond_order": 1.07, "charge": -0.74, "hydrogen_bonds_accepted": 0, "angle_from_the_leaving_atom": 106}, {"atoms": "Ti6–O8", "group": "OH", "length_ang": 1.821, "bond_order": 0.98, "charge": -0.8, "hydrogen_bonds_accepted": 0, "angle_from_the_leaving_atom": 115}, {"atoms": "Ti6–O9", "group": "OH", "length_ang": 1.857, "bond_order": 0.82, "charge": -0.79, "hydrogen_bonds_accepted": 1, "angle_from_the_leaving_atom": 111}, {"atoms": "Ti6–O14", "group": "O(P)", "length_ang": 2.891, "bond_order": 0.06, "charge": -1.03, "hydrogen_bonds_accepted": 1, "angle_from_the_leaving_atom": 80}]}, {"point": "intermediate 1", "what": "an intermediate with the bond whole, and a new group other than water on the metal", "molecules": "Ti₂H₁₁PO₁₂", "free_energy_at_25_C_kJ_per_mol": {"ωB97M-V": -44.5, "PBE0-D3(BJ)": -37.9, "r²SCAN-D4": -48.0, "LC-ωPBE-D3(BJ)": -43.8, "ωB97M-V in C-PCM": -46.1}, "energy_without_thermal_terms_by_ωB97M-V_kJ_per_mol": -126.7, "centre": "Ti6", "centre's_charge": 1.47, "centre's_neighbours": [{"atoms": "Ti6–O5", "group": "O(Ti), which leaves", "length_ang": 1.877, "bond_order": 0.79, "charge": -0.73, "hydrogen_bonds_accepted": 0}, {"atoms": "Ti6–O3", "group": "OH₂", "length_ang": 2.161, "bond_order": 0.32, "charge": -0.71, "hydrogen_bonds_accepted": 0, "angle_from_the_leaving_atom": 161}, {"atoms": "Ti6–O7", "group": "OH", "length_ang": 1.822, "bond_order": 1.02, "charge": -0.75, "hydrogen_bonds_accepted": 0, "angle_from_the_leaving_atom": 101}, {"atoms": "Ti6–O8", "group": "OH", "length_ang": 1.824, "bond_order": 1.02, "charge": -0.75, "hydrogen_bonds_accepted": 0, "angle_from_the_leaving_atom": 102}, {"atoms": "Ti6–O9", "group": "OH₂", "length_ang": 2.271, "bond_order": 0.24, "charge": -0.73, "hydrogen_bonds_accepted": 0, "angle_from_the_leaving_atom": 83}, {"atoms": "Ti6–O14", "group": "O(P)", "length_ang": 2.019, "bond_order": 0.47, "charge": -0.96, "hydrogen_bonds_accepted": 0, "angle_from_the_leaving_atom": 88}]}, {"point": "saddle 2", "what": "Between the two ends of its descents, H22 moves from O10 to O5.", "unstable_mode_per_cm": "725i", "that_mode_mostly_changes": ["O10–H22", "O5–H22"], "free_energy_at_25_C_kJ_per_mol": {"ωB97M-V": 3.8, "PBE0-D3(BJ)": 4.3, "r²SCAN-D4": -8.0, "LC-ωPBE-D3(BJ)": 3.5, "ωB97M-V in C-PCM": 11.7}, "energy_without_thermal_terms_by_ωB97M-V_kJ_per_mol": -62.5, "centre": "Ti6", "centre's_charge": 1.55, "centre's_neighbours": [{"atoms": "Ti6–O5", "group": "OH(Ti), which leaves", "length_ang": 1.973, "bond_order": 0.58, "charge": -0.78, "hydrogen_bonds_accepted": 0}, {"atoms": "Ti6–O3", "group": "OH₂", "length_ang": 2.17, "bond_order": 0.31, "charge": -0.72, "hydrogen_bonds_accepted": 0, "angle_from_the_leaving_atom": 80}, {"atoms": "Ti6–O7", "group": "OH", "length_ang": 1.814, "bond_order": 1.02, "charge": -0.76, "hydrogen_bonds_accepted": 0, "angle_from_the_leaving_atom": 122}, {"atoms": "Ti6–O8", "group": "OH", "length_ang": 1.811, "bond_order": 1.01, "charge": -0.76, "hydrogen_bonds_accepted": 0, "angle_from_the_leaving_atom": 120}, {"atoms": "Ti6–O14", "group": "O(P)", "length_ang": 1.878, "bond_order": 0.81, "charge": -0.89, "hydrogen_bonds_accepted": 0, "angle_from_the_leaving_atom": 87}], "other_changing_bonds": [{"atoms": "O5–H22", "length_ang": 1.15, "bond_order": 0.47}, {"atoms": "O10–H22", "length_ang": 1.294, "bond_order": 0.34}]}, {"point": "intermediate 2", "what": "an intermediate with the bond whole, and a new group other than water on the metal", "molecules": "Ti₂H₁₁PO₁₂", "free_energy_at_25_C_kJ_per_mol": {"ωB97M-V": -19.8, "PBE0-D3(BJ)": -10.7, "r²SCAN-D4": -13.6, "LC-ωPBE-D3(BJ)": -26.7, "ωB97M-V in C-PCM": -12.6}, "energy_without_thermal_terms_by_ωB97M-V_kJ_per_mol": -110.2, "centre": "Ti6", "centre's_charge": 1.43, "centre's_neighbours": [{"atoms": "Ti6–O5", "group": "OH(Ti), which leaves", "length_ang": 2.014, "bond_order": 0.49, "charge": -0.8, "hydrogen_bonds_accepted": 0}, {"atoms": "Ti6–O7", "group": "O", "length_ang": 1.64, "bond_order": 1.93, "charge": -0.69, "hydrogen_bonds_accepted": 0, "angle_from_the_leaving_atom": 105}, {"atoms": "Ti6–O8", "group": "OH", "length_ang": 1.915, "bond_order": 0.7, "charge": -0.84, "hydrogen_bonds_accepted": 1, "angle_from_the_leaving_atom": 90}, {"atoms": "Ti6–O9", "group": "OH₂", "length_ang": 2.178, "bond_order": 0.29, "charge": -0.7, "hydrogen_bonds_accepted": 0, "angle_from_the_leaving_atom": 153}, {"atoms": "Ti6–O14", "group": "O(P)", "length_ang": 2.005, "bond_order": 0.48, "charge": -0.97, "hydrogen_bonds_accepted": 0, "angle_from_the_leaving_atom": 89}]}, {"point": "saddle 3", "what": "Between the two ends of its descents, Ti6–O10 forms.", "unstable_mode_per_cm": "69i", "that_mode_mostly_changes": ["Ti6–O10"], "free_energy_at_25_C_kJ_per_mol": {"ωB97M-V": 0.6, "PBE0-D3(BJ)": 7.6, "r²SCAN-D4": -1.9, "LC-ωPBE-D3(BJ)": 0.3, "ωB97M-V in C-PCM": 6.6}, "energy_without_thermal_terms_by_ωB97M-V_kJ_per_mol": -74.3, "centre": "Ti6", "centre's_charge": 1.55, "centre's_neighbours": [{"atoms": "Ti6–O5", "group": "OH(Ti), which leaves", "length_ang": 1.901, "bond_order": 0.67, "charge": -0.77, "hydrogen_bonds_accepted": 0}, {"atoms": "Ti6–O7", "group": "OH", "length_ang": 1.797, "bond_order": 1.07, "charge": -0.73, "hydrogen_bonds_accepted": 0, "angle_from_the_leaving_atom": 106}, {"atoms": "Ti6–O8", "group": "OH", "length_ang": 1.788, "bond_order": 1.09, "charge": -0.73, "hydrogen_bonds_accepted": 0, "angle_from_the_leaving_atom": 108}, {"atoms": "Ti6–O10", "group": "O(P)", "length_ang": 2.845, "bond_order": 0.07, "charge": -1.06, "hydrogen_bonds_accepted": 1, "angle_from_the_leaving_atom": 80}, {"atoms": "Ti6–O14", "group": "O(P)", "length_ang": 1.841, "bond_order": 0.88, "charge": -0.88, "hydrogen_bonds_accepted": 0, "angle_from_the_leaving_atom": 115}]}, {"point": "intermediate 3", "what": "an intermediate with the bond whole, and a new group other than water on the metal", "molecules": "Ti₂H₉PO₁₁ + H₂O", "free_energy_at_25_C_kJ_per_mol": {"ωB97M-V": -14.4, "PBE0-D3(BJ)": -8.9, "r²SCAN-D4": -18.5, "LC-ωPBE-D3(BJ)": -13.7, "ωB97M-V in C-PCM": -16.8}, "energy_without_thermal_terms_by_ωB97M-V_kJ_per_mol": -96.0, "centre": "Ti6", "centre's_charge": 1.48, "centre's_neighbours": [{"atoms": "Ti6–O5", "group": "OH(Ti), which leaves", "length_ang": 2.151, "bond_order": 0.32, "charge": -0.78, "hydrogen_bonds_accepted": 0}, {"atoms": "Ti6–O7", "group": "OH", "length_ang": 1.816, "bond_order": 1.04, "charge": -0.74, "hydrogen_bonds_accepted": 0, "angle_from_the_leaving_atom": 167}, {"atoms": "Ti6–O8", "group": "OH", "length_ang": 1.802, "bond_order": 1.11, "charge": -0.72, "hydrogen_bonds_accepted": 0, "angle_from_the_leaving_atom": 86}, {"atoms": "Ti6–O9", "group": "OH₂", "length_ang": 2.118, "bond_order": 0.36, "charge": -0.69, "hydrogen_bonds_accepted": 0, "angle_from_the_leaving_atom": 80}, {"atoms": "Ti6–O10", "group": "O(P)", "length_ang": 2.1, "bond_order": 0.41, "charge": -1.0, "hydrogen_bonds_accepted": 0, "angle_from_the_leaving_atom": 80}, {"atoms": "Ti6–O14", "group": "O(P)", "length_ang": 1.988, "bond_order": 0.6, "charge": -0.95, "hydrogen_bonds_accepted": 0, "angle_from_the_leaving_atom": 91}]}, {"point": "saddle 4", "what": "Between the two ends of its descents, Ti6–O5 breaks.", "unstable_mode_per_cm": "74i", "that_mode_mostly_changes": ["O5–Ti6"], "free_energy_at_25_C_kJ_per_mol": {"ωB97M-V": 3.3, "PBE0-D3(BJ)": 9.1, "r²SCAN-D4": -2.6, "LC-ωPBE-D3(BJ)": 3.0, "ωB97M-V in C-PCM": 9.0}, "energy_without_thermal_terms_by_ωB97M-V_kJ_per_mol": -84.7, "note": "By ωB97M-V, with the thermal terms, it lies under a neighbouring minimum, and so is no barrier from that side.", "centre": "Ti6", "centre's_charge": 1.5, "centre's_neighbours": [{"atoms": "Ti6–O5", "group": "OH(Ti), which leaves", "length_ang": 2.753, "bond_order": 0.09, "charge": -0.79, "hydrogen_bonds_accepted": 1}, {"atoms": "Ti6–O7", "group": "OH", "length_ang": 1.792, "bond_order": 1.12, "charge": -0.7, "hydrogen_bonds_accepted": 0, "angle_from_the_leaving_atom": 176}, {"atoms": "Ti6–O8", "group": "OH₂", "length_ang": 2.067, "bond_order": 0.41, "charge": -0.7, "hydrogen_bonds_accepted": 0, "angle_from_the_leaving_atom": 88}, {"atoms": "Ti6–O9", "group": "OH", "length_ang": 1.799, "bond_order": 1.09, "charge": -0.71, "hydrogen_bonds_accepted": 0, "angle_from_the_leaving_atom": 77}, {"atoms": "Ti6–O10", "group": "O(P)", "length_ang": 2.04, "bond_order": 0.48, "charge": -0.96, "hydrogen_bonds_accepted": 1, "angle_from_the_leaving_atom": 74}, {"atoms": "Ti6–O14", "group": "O(P)", "length_ang": 1.961, "bond_order": 0.63, "charge": -0.94, "hydrogen_bonds_accepted": 0, "angle_from_the_leaving_atom": 76}]}, {"point": "the products' complex", "molecules": "TiH₅PO₇ + TiH₄O₄ + H₂O", "free_energy_at_25_C_kJ_per_mol": {"ωB97M-V": 4.0, "PBE0-D3(BJ)": -8.9, "r²SCAN-D4": -4.6, "LC-ωPBE-D3(BJ)": -3.3, "ωB97M-V in C-PCM": 10.1}, "energy_without_thermal_terms_by_ωB97M-V_kJ_per_mol": -60.2, "centre": "Ti6", "centre's_charge": 1.54, "centre's_neighbours": [{"atoms": "Ti6–O5", "group": "OH(Ti), which leaves", "length_ang": 3.985, "bond_order": 0, "charge": -0.75, "hydrogen_bonds_accepted": 1}, {"atoms": "Ti6–O7", "group": "OH", "length_ang": 1.834, "bond_order": 0.9, "charge": -0.78, "hydrogen_bonds_accepted": 1}, {"atoms": "Ti6–O8", "group": "OH", "length_ang": 1.807, "bond_order": 1.03, "charge": -0.76, "hydrogen_bonds_accepted": 0}, {"atoms": "Ti6–O9", "group": "OH", "length_ang": 1.771, "bond_order": 1.14, "charge": -0.74, "hydrogen_bonds_accepted": 0}, {"atoms": "Ti6–O10", "group": "O(P)", "length_ang": 1.861, "bond_order": 0.74, "charge": -0.91, "hydrogen_bonds_accepted": 0}]}], "barrier": {"at_25_C_kJ_per_mol": {"ωB97M-V": 48.4, "PBE0-D3(BJ)": 48.7, "r²SCAN-D4": 47.0, "LC-ωPBE-D3(BJ)": 47.2, "ωB97M-V in C-PCM": 57.8}, "range_over_the_methods_kJ_per_mol": 10.8, "that_range_as_percent_of_ωB97M-V's_barrier": 22, "by_ωB97M-V_it_runs": "from intermediate 1 to the products' complex", "its_parts_by_ωB97M-V_kJ_per_mol": {"energy_in_a_vacuum": 84.7, "the_continuum": -18.2, "zero_point_energy": -12.1, "thermal_enthalpy": 2.2, "minus_T_times_entropy": -8.1}, "the_same_rise_by_the_structures'_B3LYP-D4_kJ_per_mol": 11.9}, "rates": [{"celsius": 25, "barrier_by_ωB97M-V_kJ_per_mol": 48.4, "log10_of_the_rate_per_second_with_1_mol_per_L_of_etchant": {"ωB97M-V": 4.3, "PBE0-D3(BJ)": 4.3, "r²SCAN-D4": 4.6, "LC-ωPBE-D3(BJ)": 4.5, "ωB97M-V in C-PCM": 2.7}}, {"celsius": 80, "barrier_by_ωB97M-V_kJ_per_mol": 49.1, "log10_of_the_rate_per_second_with_1_mol_per_L_of_etchant": {"ωB97M-V": 5.6, "PBE0-D3(BJ)": 5.5, "r²SCAN-D4": 5.9, "LC-ωPBE-D3(BJ)": 5.8, "ωB97M-V in C-PCM": 4.3}}, {"celsius": 160, "barrier_by_ωB97M-V_kJ_per_mol": 51.1, "log10_of_the_rate_per_second_with_1_mol_per_L_of_etchant": {"ωB97M-V": 6.8, "PBE0-D3(BJ)": 6.7, "r²SCAN-D4": 7.0, "LC-ωPBE-D3(BJ)": 6.9, "ωB97M-V in C-PCM": 5.9}}], "another_path": {"mechanism": "binding first: the metal takes a new group, beside its waters or in place of one, and the bond breaks afterwards", "points": ["the reactants' complex", "saddle 1", "intermediate 1", "saddle 2", "intermediate 2", {"point": "saddle 5", "what": "Between the two ends of its descents, Ti6–O5 breaks.", "unstable_mode_per_cm": "72i", "that_mode_mostly_changes": ["O5–Ti6"], "free_energy_at_25_C_kJ_per_mol": {"ωB97M-V": 6.2, "PBE0-D3(BJ)": 5.9, "r²SCAN-D4": 0.8, "LC-ωPBE-D3(BJ)": 4.0, "ωB97M-V in C-PCM": 10.7}, "energy_without_thermal_terms_by_ωB97M-V_kJ_per_mol": -62.3, "centre": "Ti6", "centre's_charge": 1.55, "centre's_neighbours": [{"atoms": "Ti6–O5", "group": "OH(Ti), which leaves", "length_ang": 3.237, "bond_order": 0, "charge": -0.77, "hydrogen_bonds_accepted": 0}, {"atoms": "Ti6–O7", "group": "OH", "length_ang": 1.784, "bond_order": 1.1, "charge": -0.73, "hydrogen_bonds_accepted": 0, "angle_from_the_leaving_atom": 175}, {"atoms": "Ti6–O8", "group": "OH", "length_ang": 1.81, "bond_order": 1.01, "charge": -0.77, "hydrogen_bonds_accepted": 0, "angle_from_the_leaving_atom": 68}, {"atoms": "Ti6–O9", "group": "OH", "length_ang": 1.838, "bond_order": 0.89, "charge": -0.77, "hydrogen_bonds_accepted": 1, "angle_from_the_leaving_atom": 77}, {"atoms": "Ti6–O14", "group": "O(P)", "length_ang": 1.845, "bond_order": 0.78, "charge": -0.89, "hydrogen_bonds_accepted": 0, "angle_from_the_leaving_atom": 70}], "other_imaginary_modes_counted_as_real_per_cm": ["94i"]}, "the products' complex"], "barrier_at_25_C_kJ_per_mol": {"ωB97M-V": 50.6, "PBE0-D3(BJ)": 45.4, "r²SCAN-D4": 49.6, "LC-ωPBE-D3(BJ)": 47.8, "ωB97M-V in C-PCM": 57.8}}, "other_minima": [{"point": "intermediate 4", "what": "an intermediate with the bond whole, and a new group other than water on the metal", "molecules": "Ti₂H₉PO₁₁ + H₂O", "free_energy_at_25_C_kJ_per_mol": {"ωB97M-V": -40.8, "PBE0-D3(BJ)": -39.6, "r²SCAN-D4": -48.8, "LC-ωPBE-D3(BJ)": -39.3, "ωB97M-V in C-PCM": -41.8}, "energy_without_thermal_terms_by_ωB97M-V_kJ_per_mol": -126.1, "centre": "Ti6", "centre's_charge": 1.48, "centre's_neighbours": [{"atoms": "Ti6–O5", "group": "O(Ti), which leaves", "length_ang": 1.838, "bond_order": 0.92, "charge": -0.69, "hydrogen_bonds_accepted": 0}, {"atoms": "Ti6–O7", "group": "OH", "length_ang": 1.81, "bond_order": 1.07, "charge": -0.72, "hydrogen_bonds_accepted": 0, "angle_from_the_leaving_atom": 99}, {"atoms": "Ti6–O8", "group": "OH₂", "length_ang": 2.114, "bond_order": 0.36, "charge": -0.69, "hydrogen_bonds_accepted": 0, "angle_from_the_leaving_atom": 85}, {"atoms": "Ti6–O9", "group": "OH₂", "length_ang": 2.152, "bond_order": 0.32, "charge": -0.72, "hydrogen_bonds_accepted": 0, "angle_from_the_leaving_atom": 164}, {"atoms": "Ti6–O10", "group": "O(P)", "length_ang": 2.077, "bond_order": 0.44, "charge": -1.0, "hydrogen_bonds_accepted": 0, "angle_from_the_leaving_atom": 97}, {"atoms": "Ti6–O14", "group": "O(P)", "length_ang": 1.952, "bond_order": 0.68, "charge": -0.93, "hydrogen_bonds_accepted": 0, "angle_from_the_leaving_atom": 98}]}], "ways_into_side_wells": [{"from": "intermediate 1", "to": "intermediate 4", "point": "saddle 6", "what": "Between the two ends of its descents, Ti6–O12 forms.", "unstable_mode_per_cm": "203i", "that_mode_mostly_changes": ["Ti6–O12"], "free_energy_at_25_C_kJ_per_mol": {"ωB97M-V": -39.2, "PBE0-D3(BJ)": -32.2, "r²SCAN-D4": -43.9, "LC-ωPBE-D3(BJ)": -36.5, "ωB97M-V in C-PCM": -43.7}, "energy_without_thermal_terms_by_ωB97M-V_kJ_per_mol": -118.7, "centre": "Ti6", "centre's_charge": 1.5, "centre's_neighbours": [{"atoms": "Ti6–O5", "group": "O(Ti), which leaves", "length_ang": 1.8, "bond_order": 0.98, "charge": -0.7, "hydrogen_bonds_accepted": 0}, {"atoms": "Ti6–O8", "group": "OH", "length_ang": 1.813, "bond_order": 1.03, "charge": -0.75, "hydrogen_bonds_accepted": 0, "angle_from_the_leaving_atom": 104}, {"atoms": "Ti6–O9", "group": "OH", "length_ang": 1.826, "bond_order": 0.96, "charge": -0.8, "hydrogen_bonds_accepted": 0, "angle_from_the_leaving_atom": 115}, {"atoms": "Ti6–O12", "group": "O(P)", "length_ang": 2.498, "bond_order": 0.16, "charge": -1.03, "hydrogen_bonds_accepted": 1, "angle_from_the_leaving_atom": 86}, {"atoms": "Ti6–O14", "group": "O(P)", "length_ang": 1.926, "bond_order": 0.67, "charge": -0.94, "hydrogen_bonds_accepted": 0, "angle_from_the_leaving_atom": 109}]}], "net_reaction": {"about": "That bond's reaction with the neutral reagent, between separate molecules in the continuum with no explicit water, each at 1 mol/L but for water, which is pure. Against eight measured equilibria, ωB97M-V's net reactions are 28 kJ/mol (109%) too favourable for the four in which HF replaces a borate's OH, and 6 (47%) off on average for the rest.", "smiles": "O=P(O)(O)O + [OH][Ti]([OH])([OH])[O][Ti]([OH])([OH])[OH] >> O=P(O)(O)[O][Ti]([OH])([OH])[OH] + [OH][Ti]([OH])([OH])[OH]", "free_energy_at_25_C_kJ_per_mol": {"ωB97M-V": -0.7, "PBE0-D3(BJ)": 0.1, "r²SCAN-D4": 2.4, "LC-ωPBE-D3(BJ)": -2.8, "CCSD(T)": 10.0, "ωB97M-V in C-PCM": 4.9}, "energy_without_thermal_terms_by_ωB97M-V_kJ_per_mol": 4.1}, "other_saddles_or_held_points": {"about": "These are the structures' own B3LYP-D4 energies, with no thermal terms, above the reactants' complex. None is on the paths above.", "list": [{"between": ["intermediate 4", "an intermediate with the bond whole, and a new group other than water on the metal"], "is_a_saddle": true, "energy_kJ_per_mol": 9.6, "changing_bonds_ang": ["O–H 1.21", "O–H 1.20"]}, {"between": ["the products' complex", "intermediate 1"], "is_a_saddle": true, "energy_kJ_per_mol": 19.1, "changing_bonds_ang": ["O–Ti 3.02"]}, {"between": ["intermediate 3", "an intermediate with the bond whole, and a new group other than water on the metal"], "is_a_saddle": true, "energy_kJ_per_mol": 29.0, "changing_bonds_ang": ["O–H 1.19", "O–H 1.21"]}, {"between": ["intermediate 2", "an intermediate with the bond whole, and a new group other than water on the metal"], "is_a_saddle": true, "energy_kJ_per_mol": 34.6, "changing_bonds_ang": ["Ti–O 2.79"]}, {"between": ["intermediate 4", "intermediate 3"], "is_a_saddle": true, "energy_kJ_per_mol": 50.0, "changing_bonds_ang": ["O–H 1.15", "O–H 1.55", "O–H 1.29", "O–H 1.02"]}]}, "starts_in_the_search": 10948, "doubts": ["Some of these results are doubtful; see the notes after them."], "series": ["M(OH)₃–OM(OH)₃, in which what changes is the element M", "Ti(OH)₃–OTi(OH)₃ with each etchant"], "structures_ang": {"the separate cluster": ["O -1.790 0.089 1.139", "Ti -1.067 1.429 0.166", "O -0.587 2.858 1.194", "O -2.197 2.038 -1.131", "O 0.405 0.627 -0.563", "Ti 1.207 -0.985 -0.468", "O 2.856 -0.917 0.282", "O 0.030 -1.947 0.574", "O 1.415 -1.752 -2.107", "H -1.312 -0.775 1.121", "H -0.229 2.789 2.094", "H -2.827 1.477 -1.610", "H 3.134 -0.312 0.989", "H 0.258 -2.747 1.076", "H 0.703 -1.872 -2.757"], "the reactants' complex": ["O 0.560 3.698 -0.668", "Ti 0.238 2.185 0.320", "O 1.116 1.137 -1.326", "O 1.657 1.071 1.287", "O -1.324 1.397 -0.013", "Ti -2.320 -0.139 -0.216", "O -1.871 -1.276 1.170", "O -4.083 0.275 -0.238", "O -1.778 -0.985 -1.691", "O 0.798 -1.454 -1.393", "P 1.334 -2.179 -0.175", "O 0.147 -2.893 0.602", "O 2.190 -1.350 0.741", "O 2.237 -3.423 -0.612", "O -0.085 3.012 1.914", "H -0.616 -2.295 0.860", "H 2.045 1.330 -1.526", "H 1.668 1.127 2.256", "H -2.278 -1.275 2.051", "H -4.733 -0.063 -0.877", "H -0.807 -1.248 -1.684", "H 1.016 0.133 -1.363", "H 0.636 3.629 -1.634", "H 1.877 0.098 1.028", "H 0.557 3.503 2.451", "H 1.820 -4.014 -1.262"], "saddle 1": ["O -1.498 -0.241 -3.460", "Ti -0.518 -0.752 -2.019", "O -0.147 1.330 -1.647", "O 1.525 -0.723 -1.944", "O -1.361 -0.743 -0.441", "Ti -1.795 -0.260 1.265", "O -3.371 -1.046 1.633", "O -2.125 1.517 1.486", "O -0.555 -0.935 2.471", "O 2.714 0.478 -0.054", "P 1.931 0.981 1.128", "O 1.901 -0.083 2.305", "O 2.815 2.180 1.720", "O 0.514 1.429 0.846", "O -0.412 -2.528 -2.425", "H -1.977 0.604 -3.499", "H 0.134 1.471 -0.686", "H 1.978 -1.573 -2.064", "H -3.680 -1.905 1.300", "H 0.035 -3.223 -1.916", "H -0.749 -1.698 3.039", "H 2.010 -0.215 -1.184", "H 0.979 -0.470 2.440", "H 2.442 2.597 2.515", "H -1.294 2.026 1.397", "H 0.504 1.782 -2.206"], "intermediate 1": ["O 0.263 1.120 -3.971", "Ti 0.085 0.306 -2.362", "O -0.755 0.523 2.707", "O 1.776 0.069 -1.554", "O -0.829 1.289 -1.200", "Ti -1.112 1.038 0.639", "O -2.871 0.567 0.651", "O -1.321 2.755 1.217", "O 1.115 1.465 0.770", "O -0.154 -3.345 0.834", "P 0.468 -1.889 1.016", "O 0.711 -1.692 2.476", "O 1.795 -1.906 0.164", "O -0.481 -0.864 0.392", "O -0.701 -1.314 -2.668", "H 0.159 2.072 -4.132", "H -0.409 1.229 3.276", "H 2.596 0.201 -2.057", "H -3.185 -0.278 0.292", "H -1.042 -1.818 -1.909", "H 1.561 1.155 1.573", "H -0.299 -3.617 -0.090", "H 1.590 1.045 0.018", "H 1.858 -1.168 -0.524", "H -0.648 3.329 1.613", "H -0.169 -0.274 2.828"], "saddle 2": ["O 2.277 0.977 0.276", "Ti 0.747 1.220 -0.740", "O 1.387 -0.224 2.458", "O 0.057 2.875 -0.930", "O -0.409 0.548 0.639", "Ti -0.433 -1.122 1.689", "O -1.061 -1.196 3.389", "O 0.592 -2.527 1.181", "O 2.217 1.806 -2.274", "O -2.690 0.630 -0.190", "P -2.905 -0.883 -0.376", "O -4.301 -1.385 -0.365", "O -2.205 -1.317 -1.744", "O -2.014 -1.544 0.767", "O 0.170 -0.063 -1.950", "H 3.045 1.570 0.238", "H 1.898 0.234 1.734", "H -0.694 3.121 -1.495", "H -0.559 -1.504 4.162", "H 0.666 -0.247 -2.764", "H 2.898 1.149 -2.494", "H -1.487 0.722 0.278", "H 1.857 2.114 -3.122", "H -1.311 -0.888 -1.871", "H 0.254 -3.233 0.605", "H 2.002 -0.832 2.899"], "intermediate 2": ["O -1.381 1.235 2.195", "Ti 0.410 1.681 1.185", "O -0.198 2.132 -0.294", "O 2.445 1.474 0.708", "O 0.560 -0.336 1.231", "Ti 0.911 -1.627 -0.274", "O 1.244 -3.049 0.473", "O 2.541 -0.712 -0.687", "O 0.947 -2.211 -2.372", "O -2.806 -0.380 0.706", "P -2.277 -0.686 -0.659", "O -3.444 -1.389 -1.479", "O -1.975 0.620 -1.500", "O -1.049 -1.595 -0.700", "O 0.710 3.139 2.280", "H -1.981 0.616 1.669", "H 2.878 2.232 0.283", "H 0.504 4.045 2.004", "H 2.606 0.659 0.124", "H 3.384 -1.186 -0.618", "H 0.258 -2.833 -2.659", "H 1.787 -2.552 -2.722", "H 0.311 -0.757 2.069", "H -1.282 1.224 -1.080", "H -1.918 1.996 2.468", "H -3.185 -1.740 -2.349"], "saddle 3": ["O -0.793 0.695 1.610", "Ti 0.812 1.451 0.428", "O -0.350 1.753 -0.986", "O 2.422 1.660 -0.412", "O 0.925 -0.628 0.035", "Ti 0.108 -1.833 -1.187", "O 1.244 -1.999 -2.569", "O 0.006 -3.433 -0.395", "O 1.936 0.624 2.183", "O -2.137 -1.156 0.425", "P -2.677 -0.828 -0.959", "O -3.957 -1.452 -1.386", "O -2.784 0.751 -1.150", "O -1.463 -1.238 -1.941", "O 0.704 3.031 1.324", "H -1.346 -0.041 1.180", "H 2.821 0.943 -0.929", "H 0.989 3.191 2.238", "H 1.946 -2.665 -2.662", "H -0.787 -3.822 0.014", "H 2.777 1.066 2.382", "H 1.442 0.597 3.019", "H 1.468 -1.033 0.735", "H -1.894 1.206 -1.055", "H -1.412 1.361 1.948", "H -0.003 1.799 -1.891"], "intermediate 3": ["O -2.294 -0.627 1.486", "Ti -1.962 -0.837 -0.309", "O -2.598 -2.428 -0.888", "O -2.644 0.416 -1.386", "O -0.094 -0.874 -0.409", "Ti 1.303 0.442 0.562", "O 2.282 1.436 1.724", "O 2.559 -0.759 0.085", "O 0.345 -0.414 2.246", "O -0.392 1.679 0.488", "P 0.063 2.393 -0.808", "O -0.918 2.406 -1.931", "O 0.429 3.917 -0.502", "O 1.396 1.605 -1.047", "O 1.470 -2.681 -1.609", "H -2.830 0.093 1.860", "H -2.662 -3.214 -0.318", "H -2.094 1.207 -1.658", "H 1.936 2.090 2.352", "H 1.531 -2.663 -2.577", "H 0.512 0.025 3.096", "H -0.638 -0.521 2.164", "H 2.444 -1.497 -0.553", "H 1.096 4.035 0.197", "H 1.399 -3.619 -1.368", "H 0.361 -1.612 -0.899"], "saddle 4": ["O 3.064 1.108 0.978", "Ti 1.293 1.458 0.868", "O 0.742 0.527 2.410", "O 1.376 3.282 0.954", "O 0.962 0.510 -0.736", "Ti -0.473 -1.826 -0.491", "O -1.381 -3.370 -0.446", "O -0.779 -1.360 1.499", "O 1.227 -2.355 -0.231", "O -1.840 -0.340 -0.786", "P -1.596 -0.253 -2.338", "O -2.778 -0.337 -3.223", "O -0.808 1.097 -2.617", "O -0.558 -1.435 -2.411", "O -0.879 1.754 0.616", "H 3.542 0.264 0.978", "H 1.433 0.198 3.007", "H 0.624 3.855 0.738", "H -2.305 -3.458 -0.739", "H -1.693 -1.132 1.738", "H 2.033 -1.832 -0.096", "H -0.188 -0.647 1.920", "H 1.755 0.194 -1.197", "H -0.040 1.137 -1.980", "H -1.380 1.952 1.423", "H -1.349 1.008 0.162"], "the products' complex": ["O -1.104 2.266 0.651", "Ti 0.688 2.000 0.984", "O 1.504 3.593 1.142", "O 0.883 1.004 2.528", "O 1.364 1.009 -0.357", "Ti -1.777 -1.430 -0.615", "O -0.950 -1.412 -2.252", "O -3.075 -2.687 -0.581", "O -2.424 0.192 -0.322", "O -0.504 -1.842 0.678", "P 0.949 -2.243 1.079", "O 1.203 -3.698 1.119", "O 1.913 -1.534 0.050", "O 1.189 -1.596 2.497", "O 0.393 0.900 -2.770", "H -1.497 3.134 0.465", "H 2.198 3.979 0.582", "H 1.056 1.406 3.396", "H -0.837 -2.207 -2.799", "H 1.015 1.015 -1.312", "H -1.960 1.003 0.043", "H -0.080 0.033 -2.709", "H 1.066 -0.595 2.539", "H 1.736 -0.554 -0.097", "H 1.078 0.775 -3.444", "H -4.027 -2.510 -0.495"], "saddle 5": ["O -0.431 -0.523 1.890", "Ti 1.399 -0.411 1.385", "O 2.544 -1.258 2.514", "O 1.521 1.363 1.972", "O 1.861 -0.026 -0.332", "Ti -0.832 -0.105 -2.127", "O -2.280 -0.004 -3.164", "O 0.655 -0.159 -3.158", "O -0.923 -1.675 -1.175", "O -2.313 3.359 -0.373", "P -1.346 2.336 0.083", "O -1.960 1.398 1.182", "O -0.056 3.014 0.687", "O -0.833 1.404 -1.065", "O 1.033 -2.400 0.505", "H 2.079 -0.658 -1.035", "H 3.108 -2.011 2.274", "H 1.499 1.582 2.918", "H -2.981 0.668 -3.213", "H 0.650 -0.059 -4.125", "H -1.779 -2.091 -0.981", "H -0.890 -1.361 1.720", "H -1.359 0.619 1.483", "H 0.578 2.395 1.178", "H 0.300 -2.297 -0.159", "H 0.758 -3.100 1.118"], "intermediate 4": ["O -2.713 -1.104 -1.015", "Ti -1.884 -2.077 0.320", "O -3.062 -3.041 1.274", "O -0.542 -3.138 -0.388", "O -1.071 -0.788 1.260", "Ti -0.050 0.691 0.878", "O -0.201 1.553 2.462", "O -1.715 1.313 -0.265", "O 0.677 2.565 0.109", "O 0.675 0.031 -0.952", "P 1.969 -0.568 -0.343", "O 3.272 -0.100 -0.894", "O 1.916 -2.145 -0.433", "O 1.704 -0.120 1.151", "O 2.918 2.591 -1.289", "H -3.645 -1.222 -1.260", "H -3.344 -2.933 2.197", "H -0.589 -4.108 -0.408", "H 0.257 2.326 2.826", "H -1.526 1.951 -0.972", "H 1.506 2.603 -0.462", "H 0.724 3.314 0.723", "H -2.212 0.554 -0.673", "H 0.994 -2.544 -0.384", "H 2.782 2.762 -2.233", "H 3.160 1.633 -1.229"], "saddle 6": ["O 0.686 1.256 -3.180", "Ti -0.313 1.277 -1.209", "O 0.308 2.999 -1.037", "O -1.882 1.598 -2.074", "O -0.895 0.927 0.483", "Ti -0.975 0.069 2.064", "O 1.602 0.534 -0.634", "O -2.660 0.374 2.658", "O 0.048 0.808 3.384", "O 0.337 -2.746 -0.222", "P 0.393 -2.242 1.187", "O 1.207 -0.971 1.434", "O 0.927 -3.450 2.084", "O -1.025 -1.831 1.751", "O -0.502 -0.800 -1.831", "H 0.916 0.378 -3.528", "H 1.128 3.176 -0.550", "H -2.013 1.596 -3.035", "H 2.145 0.092 -1.305", "H -2.933 0.359 3.590", "H 1.013 0.701 3.371", "H 1.484 1.802 -3.265", "H -1.407 -1.042 -2.079", "H 1.030 -3.238 3.028", "H -0.162 -1.541 -1.247", "H 1.542 -0.085 0.162"]}, "notes_on_the_results": {"doubts": ["The highest point of the climb is the products' complex, and no saddle, so the barrier is only a rough one.", "The structures' own method gives a barrier 37 kJ/mol lower, so ωB97M-V's own saddle may lie elsewhere."]}, "run_times": ["search by a learned potential (OrbMol-v2) plus a model of solvation (26 atoms): 786 s on 32 vCPUs (AMD EPYC).", "convergence of saddles, with the descents to their ends, by B3LYP-D4 in C-PCM water, in PySCF, 18 runs (26 atoms): 554 to 3,504 s each on 16 vCPUs (AMD EPYC, Intel Xeon).", "relaxation of the lowest candidates by B3LYP-D4 in C-PCM water, in PySCF, 12 runs (26 atoms): 183 to 1,392 s each on 16 vCPUs (AMD EPYC, Intel Xeon).", "search by a learned potential (OrbMol-v2) plus a model of solvation, 6 runs (11 to 26 atoms): 87 to 2,588 s each on 16 vCPUs (AMD EPYC, Intel Xeon).", "vibrations by B3LYP-D4 in C-PCM water, in PySCF, 15 runs (26 atoms): 700 to 1,228 s each on 32 vCPUs (AMD EPYC, Intel Xeon).", "def2-TZVPD single points in PySCF, in four functionals in SMD water, and in ωB97M-V also in C-PCM and a vacuum, 24 runs (26 atoms): 941 to 1,819 s each on 8 vCPUs (AMD EPYC, Intel Xeon).", "relaxation of the lowest candidates by B3LYP-D4 in C-PCM water, in PySCF, 2 runs (14 to 15 atoms): 258 to 377 s each on 8 vCPUs (Intel Xeon).", "vibrations by B3LYP-D4 in C-PCM water, in PySCF, 2 runs (14 to 15 atoms): 218 to 313 s each on 16 vCPUs (AMD EPYC, Intel Xeon).", "relaxation of the lowest candidates by B3LYP-D4 in C-PCM water, in PySCF, 3 runs (8 to 11 atoms): 66 to 184 s each on 4 vCPUs (AMD EPYC).", "vibrations by B3LYP-D4 in C-PCM water, in PySCF, 3 runs (8 to 11 atoms): 79 to 162 s each on 4 vCPUs (AMD EPYC).", "search by a learned potential (OrbMol-v2) plus a model of solvation, 2 runs (8 to 9 atoms): 161 to 205 s each on 4 vCPUs (AMD EPYC, Intel Xeon).", "def2-TZVPD single points in PySCF, in four functionals in SMD water, and in ωB97M-V also in C-PCM and a vacuum, 5 runs (8 to 15 atoms): 99 to 500 s each on 4 vCPUs (AMD EPYC)."]}